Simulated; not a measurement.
{"formula": "Fe2MnSn", "space_group": "I4mm", "property": "relaxed structure and formation energy", "method": {"name": "r²SCAN", "program": "dft", "known_error": "On magnetic metals in our tests, it missed measured formation enthalpies by 0.08 eV per atom and volumes by 2% on average. Its competing phases and elements may have used any of our builds. Put on one zero, their energies agreed within 0.13 meV per atom in nine of ten, but about one magnetic run in fifty ended in another state."}, "notes": ["A learned potential took the relaxation's first steps, and DFT finished it. No distortion of lower symmetry was looked for, except any that an order of spins or orbitals brings, so the crystal may be unstable against one.", "The values with spin–orbit coupling rest on a further run, with no atom moved and the spins started along c. All the others leave it out.", "The hull is built from a list of measured and predicted phases of these elements, in the same method. Most of those were relaxed by a learned potential and then loosely by DFT, which in a few left the potential's cell as it was.", "In our tests the cohesive energies of 22 transition metals missed by 0.4 eV per atom on average, and a compound carries its elements' errors in proportion.", "The states at the Fermi level are averaged over about 0.1 eV.", "r²SCAN puts the magnetic metals Cr, Fe and Co too low in energy beside many of their compounds, so one that has been made can seem unstable, most of all where that element is among its competing phases. In our tests, the formation energies of CoSb, Co₂P, Zr₂Co, HfCo₂, FeGe, FeSi and Cr₃Si lay about 0.1 to 0.2 eV per atom above measured ones, but those of Pt's alloys with Cr or Fe (CrPt₃, FePt, FePt₃ and Fe₃Pt) lay about as far below. r²SCAN puts grey tin, the reference for Sn, about 0.1 eV per atom too far below white tin, the metal (against the real difference in Mehl et al., arXiv:2010.07168). So a metal's formation energy can be about 0.1 eV too high for each Sn atom, as our fit to measured intermetallics also finds, with a wide scatter. That changes its energy above the hull only where elemental Sn is a competing phase.", "r²SCAN can give a metal moments that are too large, or that the real one lacks, and can choose the wrong order."], "structure": {"cell": {"a": 3.893, "c": 7.733}, "sites": [["Fe", "4b", 0, 0.5, 0], ["Mn", "2a", 0, 0, 0.2447], ["Sn", "2a", 0, 0, 0.7509]], "relaxed_in": "r²SCAN", "before_relaxation": {"source": "a calculated one from the Alexandria database", "space_group": "Fm-3m", "cell": {"a": 5.921}, "sites": [["Fe", "8c", 0.25, 0.25, 0.25], ["Mn", "4a", 0, 0, 0], ["Sn", "4b", 0.5, 0.5, 0.5]]}}, "values": {"formation_energy_eV_per_atom": 0.106, "energy_above_hull_meV_per_atom": 132, "cohesive_energy_eV_per_atom": 3.85, "band_gap_eV": 0.0, "states_at_fermi_level_per_eV_per_atom": 0.53, "unenhanced_sommerfeld_coefficient_mJ_per_K2_per_mol_of_atoms": 1.26, "density_g_per_cm3": 8.09, "volume_Å3_per_atom": 14.65, "magnetic_order": "antiferromagnetic", "kind_of_order_is_decided_in_this_method": true, "net_moment_μB_per_formula_unit": 0.0, "formation_energy_with_spin_orbit_eV_per_atom": 0.107, "band_gap_with_spin_orbit_eV": 0.0, "states_at_fermi_level_with_spin_orbit_per_eV_per_atom": 0.53, "dimensions_of_bonding": 3, "is_polar": false, "nearest_neighbours_Å": {"Fe–Mn": 2.71, "Fe–Sn": 2.74}, "neighbours": {"Fe": "4 Mn (2 at 2.71 and 2 at 2.77 Å), 4 Sn (2 at 2.74 and 2 at 2.75 Å) and 4 Fe at 2.75 Å [cuboctahedron]", "Mn": "8 Fe (4 at 2.71 and 4 at 2.77 Å) and 4 Sn at 2.75 Å [cuboctahedron]", "Sn": "8 Fe (4 at 2.74 and 4 at 2.75 Å) and 4 Mn at 2.75 Å [cuboctahedron]"}, "shortest_distances_of_other_pairs_Å": {"Mn–Mn": 3.89, "Sn–Sn": 3.89}, "lowest_mixture_of_other_formulas": [{"formula": "Fe", "share_of_atoms": 0.5}, {"formula": "Mn3Sn2", "space_group": "Pnma", "share_of_atoms": 0.417, "formation_energy_eV_per_atom": -0.062, "structure_is_from": "the Materials Project"}, {"formula": "Sn", "share_of_atoms": 0.083}], "energy_above_that_mixture_meV_per_atom": 132}, "measured": ["Measured on Fe2MnSn (P63/mmc): saturation moment per atom 1.468 μB (polycrystal, 10 K)."], "notes_on_the_results": {"notes": ["The crystal's structure is within 0.1 Å of space group I4/mmm.", "The crystal's relaxation began in space group Fm-3m with 4 atoms in the primitive cell, and didn't keep that symmetry.", "The formation energy is relative to ferromagnetic bcc Fe, antiferromagnetic δ-Mn (lower in r²SCAN than its usual form) and grey Sn.", "No other structure of this formula was found to lie lower."]}, "run_times": {"relaxation_and_ground_state": ["The learned potential PET-OMat, first guess at the structure, which DFT may not use (4 atoms): 8 s on 4 vCPUs (Intel Xeon).", "r²SCAN single point, 19 runs (spin-polarised): from 4 s (4 atoms, 9×9×9 k-mesh, light settings) to 30 s (8 atoms, 810 k-points) on 4 vCPUs (AMD EPYC), summing to 3.7 min.", "r²SCAN relaxation (4 atoms, 9×9×9 k-mesh, spin-polarised, 5 steps): 12 s on 4 vCPUs (AMD EPYC).", "r²SCAN relaxation, 6 runs (spin-polarised): from 11 s (4 atoms, 16×16×16 k-mesh, 5 steps) to 20 s (8 atoms, 384 k-points, 7 steps) on 16 vCPUs (AMD EPYC), summing to 87 s.", "r²SCAN single point, 3 runs (spin-polarised, light settings): from 13 s (4 atoms, 9×9×9 k-mesh) to 98 s (8 atoms, 512 k-points) on 4 vCPUs (AMD EPYC), summing to 2.3 min.", "r²SCAN single point with band energies (8 atoms, 810 k-points, bands at 175 k-points, spin-polarised): 19 s on 16 vCPUs (AMD EPYC).", "r²SCAN single point with density of states (8 atoms, 144 k-points, 1,152-point k-mesh for the density of states, spin-polarised): 22 s on 4 vCPUs (AMD EPYC).", "r²SCAN+SOC single point with density of states (8 atoms, 144 k-points, 1,152-point k-mesh for the density of states): 18 s on 16 vCPUs (AMD EPYC).", "Together these used 60 vCPU-minutes."]}}